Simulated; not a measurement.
{"formula": "BaB2O4", "space_group": "Imma", "property": "effective masses", "method": {"name": "r²SCAN without spin–orbit coupling or phonons, as the bare bands' conductivity masses, averaged over each edge's carriers at 300 K", "program": "The DFT code and BoltzTraP2 26.3.1", "known_error": "In our tests against HSE06 with spin–orbit coupling, r²SCAN's mean masses were 8% off for the electrons of 12 semiconductors and 13% off for the holes of nine, which were mostly too light."}, "notes": ["A carrier's mass is the harmonic mean over directions.", "The distance to the next band is the least at one k-point, among the states within 0.1 eV of the edge.", "Coordinates of k are in the reciprocal axes of the conventional cell.", "The remaining notes are on the crystal's structure and ground state.", "The gap in r²SCAN is typically 20 to 30% too narrow, by our tests."], "values": {"electron_mass_mₑ": 1.4, "electron_masses_by_direction_mₑ": {"along b": 0.96, "along a": 1.3, "along c": 2.5}, "electron_density_of_states_mass_mₑ": 1.5, "effective_density_of_conduction_states_at_300_K_per_cm3": 4.4e+19, "conduction_bottom_at": "Γ", "distance_to_the_next_conduction_band_eV": 0.67, "hole_mass_mₑ": 2.2, "hole_masses_by_direction_mₑ": {"along a": 1.0, "along c": 4.6, "along b": 7.7}, "hole_density_of_states_mass_mₑ": 3.2, "effective_density_of_valence_states_at_300_K_per_cm3": 1.5e+20, "valence_top_at": "zone-boundary point k = (0, 1, 0)", "distance_to_the_next_valence_band_eV": 0.09}, "structure": {"cell": {"a": 4.722, "b": 10.159, "c": 6.506}, "sites": [["Ba", "4e", 0, 0.25, 0.0349], ["B", "8h", 0, 0.0435, 0.642], ["O", "8g", 0.25, 0.5909, 0.25], ["O", "8h", 0, 0.096, 0.4192]], "relaxed_in": "r²SCAN", "starting_structure": "a calculated one from the Open Quantum Materials Database"}, "ground_state": {"method": "r²SCAN", "program": "dft", "energy_above_hull_meV_per_atom": 35, "magnetic_order": "none"}, "notes_on_the_results": {"notes": ["The remaining notes are on the crystal's structure and ground state.", "The crystal's relaxation began in space group C2/c with 14 atoms in the primitive cell, and ended within 0.03 Å of the higher symmetry of space group Imma.", "The crystal lies 35 meV per atom above another structure of this formula, one from our own calculations in space group P2_1/c.", "Another structure of this formula, a measured one (COD 2015570) in space group R3c, lies 26 meV per atom below the crystal."]}, "run_times": {"this_property": ["r²SCAN single point with band energies (14 atoms, 72 k-points, bands at 65 k-points): 18 s on 4 vCPUs (Intel Xeon).", "r²SCAN single point with band energies, 4 runs (14 atoms, 72 k-points): from 7 s (bands at 320 k-points) to 14 s (bands at 199 k-points) on 16 vCPUs, summing to 41 s.", "BoltzTraP2, band interpolation and Boltzmann transport (14 atoms, 3 bands, 446 irreducible k-points): 5 s on 4 vCPUs (Intel Xeon).", "Together these used 12 vCPU-minutes."]}}